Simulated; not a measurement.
{"formula": "Cu6SnWS8", "space_group": "F-43m", "property": "point defect", "of": {"defect": "Sb on Sn's site"}, "method": {"name": "HSE06 supercell at one k-point, with the atoms held where r²SCAN left them after a search in PBEsol, and corrected for its size", "program": "VASP 6.6.1, with our DFT code for the band gap and the permittivities, and pydefect 0.10.1 for the correction", "known_error": "Twenty donors' levels were 0.13 eV from measured ones on average, but the eight deeper than 0.1 eV were 0.3 off and the worst 1.2."}, "notes": ["Charges from +1 to −1 were calculated, in a supercell of 64 atoms whose images lie 10.8 Å apart. There, at one mean-value k-point, away from Γ, VASP relaxed eight defect structures with PBEsol, and then, with r²SCAN, the best at each charge that the defect held. A relaxation stops, often at its first step in the second functional, once it is predicted to gain under 4 meV more in the first or 8 meV in the second, and that gain is counted. One that runs out of steps may have up to 50 meV left. The size correction (after Kumagai and Oba) uses a static permittivity of 8.4.", "Only the nearest neighbours are listed, so longer bonds may be left out.", "The remaining notes are on the crystal's structure and ground state.", "r²SCAN puts Cu's and Ag's filled d levels too high, so such a compound's gap is typically 0.6 to 1.1 eV too narrow, and can close."], "caution": "Some of these results are doubtful; see the notes after them.", "values": {"host_band_gap_eV": 1.6, "stable_charges": [1, 0, -1], "transition_levels": [{"charges": "+1/0", "above_valence_band_eV": 1.02, "below_conduction_band_eV": 0.59}, {"charges": "0/-1", "above_valence_band_eV": 1.48, "below_conduction_band_eV": 0.12}]}, "structure": {"cell": {"a": 10.808}, "sites": [["Cu", "24f", 0.2515, 0, 0], ["Sn", "4c", 0.25, 0.25, 0.25], ["W", "4a", 0, 0, 0], ["S", "16e", 0.3803, 0.3803, 0.3803], ["S", "16e", 0.8795, 0.8795, 0.8795]], "relaxed_in": "r²SCAN", "starting_structure": "a calculated one from the Materials Cloud three-dimensional crystals database, as copied in the data set Massive Atomic Diversity"}, "ground_state": {"method": "r²SCAN", "program": "our DFT code", "energy_above_hull_meV_per_atom": 0, "magnetic_order": "none"}, "notes_on_the_results": {"notes": ["VASP then ran HSE06 on three of the defect's structures and on the perfect cell, with the atoms held. Those are the states that were stable in r²SCAN or might become so, and the hybrid hasn't tested any other charge. The valence-band top is the perfect cell's highest level, moved by r²SCAN's step from its k-point to the true top, and the gap of 1.6 eV is HSE06's by our DFT code. These values leave out spin–orbit coupling, which narrows the ground state's gap by 0.03 eV.", "As the Fermi level rises through the gap, the defect's charge goes from +1 to 0, then −1. (+1/0) lies 1.02 eV above the valence-band top and 0.59 eV below the conduction-band bottom. (0/−1) lies 1.48 eV above the valence-band top and 0.12 eV below the conduction-band bottom.", "Counting from the valence-band top, the study from r²SCAN's energies, in the same gap, has (+1/0) at 0.98 eV; (0/−1) at 1.42 eV.", "At a charge of +1, it has 4 S at 2.44 Å, where Sn had 4 S at 2.44 Å. At a charge of 0, with one unpaired electron and 76% of the atoms' spin on four S and one Sb, it has 4 S at 2.55 Å, where Sn had 4 S at 2.44 Å. At a charge of −1, it has 4 S at 2.60 to 2.64 Å, where Sn had 4 S at 2.44 Å, and lies 0.3 Å off the site.", "Not every starting structure settled in the search for a distortion that traps an electron at a charge of +1, so a lower state at a charge of 0 may have been missed.", "The remaining notes are on the crystal's structure and ground state.", "Learned potentials relaxed some other structures of this formula and put them higher, and DFT didn't calculate them, so one may still be lower."]}, "run_times": {"this_property": ["Our DFT code, r²SCAN single point (16 atoms, 3×3×3 k-mesh): 11 s on 4 vCPUs (AMD EPYC).", "Our DFT code, HSE06 single point (16 atoms, 4×4×4 k-mesh): 38 s on 16 vCPUs (AMD EPYC).", "Our DFT code, r²SCAN single point with band energies (16 atoms, 4×4×4 k-mesh, bands at 4 k-points): 13 s on 4 vCPUs (AMD EPYC).", "Our DFT code, r²SCAN DFPT Γ-point phonons, permittivity and Born charges with their ground state (16 atoms, 5×5×5 k-mesh, further k-points of its own for the field's response): 98 s on 16 vCPUs (AMD EPYC).", "pydefect, finite-size charge corrections, 9 runs: 2 to 4 s each on 4 vCPUs (AMD EPYC), summing to 22 s.", "Its runs, timed or not, include those on the perfect crystal, and the semilocal search for the defect's structures."]}}